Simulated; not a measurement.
{"formula": "Ba8Y4Cu12O27", "space_group": "C2/m", "property": "relaxed structure and formation energy", "method": {"name": "r²SCAN", "program": "dft", "known_error": "On oxides and halides in our tests, it missed measured formation enthalpies by 0.07 eV per atom and volumes by 1% on average. Its competing phases and elements may have used any of our builds. Put on one zero, their energies agreed within 0.13 meV per atom in nine of ten, but about one magnetic run in fifty ended in another state."}, "notes": ["A learned potential took the relaxation's first steps, and DFT finished it. No distortion of lower symmetry was looked for, except any that an order of spins or orbitals brings, so the crystal may be unstable against one.", "The hull is built from a list of measured and predicted phases of these elements, in the same method. Most of those were relaxed by a learned potential and then loosely by DFT, which in a few left the potential's cell as it was.", "In our tests the cohesive energies of 22 transition metals missed by 0.4 eV per atom on average, and a compound carries its elements' errors in proportion.", "The states at the Fermi level are averaged over about 0.1 eV.", "A label such as Ba1 counts that element's sites, in the structure's order.", "The formation energy is relative to bcc Ba, hcp Y (ferromagnetic in r²SCAN, unlike the real metal; the moments lower that metal by about 40 meV per Y atom), fcc Cu and O₂ molecules.", "Our list of phases has no other structure of this formula, so none was compared.", "The relaxed crystal is itself among the listed phases, one from the Materials Project.", "r²SCAN binds monovalent Cu in oxides too weakly against divalent Cu and the metal, by about 0.1 eV for each Cu atom in our test against measurement. So it makes Cu₂O unstable against CuO and Cu, though the real one is stable.", "Without a U, r²SCAN can turn an insulating oxide or halide with moments into a metal.", "r²SCAN can give a metal moments that are too large, or that the real one lacks, and can choose the wrong order."], "structure": {"cell": {"a": 15.28, "b": 7.767, "c": 12.322, "beta": 108.05}, "sites": [["Ba", "4i", 0.079, 0, 0.3172], ["Ba", "4i", 0.1706, 0, 0.6823], ["Ba", "4i", 0.323, 0, 0.3101], ["Ba", "4i", 0.4177, 0, 0.6892], ["Y", "2a", 0, 0, 0], ["Y", "2b", 0, 0.5, 0], ["Y", "4i", 0.2496, 0, 0.9981], ["Cu", "4f", 0.25, 0.25, 0.5], ["Cu", "4h", 0, 0.2407, 0.5], ["Cu", "8j", 0.0897, 0.2507, 0.8588], ["Cu", "8j", 0.1604, 0.2498, 0.1417], ["O", "2c", 0, 0, 0.5], ["O", "4i", 0.0936, 0, 0.8755], ["O", "4i", 0.1553, 0, 0.1207], ["O", "4i", 0.2506, 0, 0.5007], ["O", "4i", 0.3443, 0, 0.8764], ["O", "4i", 0.4046, 0, 0.1195], ["O", "8j", 0.0302, 0.25, 0.1213], ["O", "8j", 0.0382, 0.2685, 0.6524], ["O", "8j", 0.2103, 0.2494, 0.3414], ["O", "8j", 0.2196, 0.2498, 0.8787]], "relaxed_in": "r²SCAN", "before_relaxation": {"source": "a calculated one from the Materials Project", "space_group": "C2/m", "cell": {"a": 15.433, "b": 7.893, "c": 12.532, "beta": 107.93}, "sites": [["Ba", "4i", 0.0796, 0, 0.3171], ["Ba", "4i", 0.171, 0, 0.6828], ["Ba", "4i", 0.3237, 0, 0.311], ["Ba", "4i", 0.4181, 0, 0.6889], ["Y", "2a", 0, 0, 0], ["Y", "2b", 0, 0.5, 0], ["Y", "4i", 0.2499, 0, 0.9992], ["Cu", "4f", 0.25, 0.25, 0.5], ["Cu", "4h", 0, 0.24, 0.5], ["Cu", "8j", 0.0894, 0.2504, 0.8577], ["Cu", "8j", 0.1607, 0.2499, 0.1429], ["O", "2c", 0, 0, 0.5], ["O", "4i", 0.0946, 0, 0.8783], ["O", "4i", 0.1554, 0, 0.1213], ["O", "4i", 0.2515, 0, 0.5], ["O", "4i", 0.3447, 0, 0.8784], ["O", "4i", 0.405, 0, 0.1202], ["O", "8j", 0.0301, 0.2499, 0.1203], ["O", "8j", 0.0381, 0.2669, 0.6523], ["O", "8j", 0.2103, 0.25, 0.3414], ["O", "8j", 0.2199, 0.2499, 0.8797]]}}, "values": {"formation_energy_eV_per_atom": -2.074, "energy_above_hull_meV_per_atom": 9, "cohesive_energy_eV_per_atom": 5.14, "band_gap_eV": 0.0, "states_at_fermi_level_per_eV_per_atom": 0.14, "unenhanced_sommerfeld_coefficient_mJ_per_K2_per_mol_of_atoms": 0.33, "density_g_per_cm3": 6.33, "volume_Å3_per_atom": 13.63, "magnetic_order": "ferrimagnetic", "kind_of_order_is_decided_in_this_method": true, "net_moment_μB_per_formula_unit": 0.16, "dimensions_of_bonding": 3, "is_polar": false, "nearest_neighbours_Å": {"Cu–O": 1.8, "Y–O": 2.37, "Ba–O": 2.7}, "neighbours": {"Ba1 and Ba2": "10 O at 2.74 to 3.01 Å", "Ba3 and Ba4": "9 O at 2.70 to 2.99 Å", "Y1, Y2 and Y3": "8 O at 2.37 to 2.42 Å [YO₈ cube]", "Cu1": "4 O (2 at 1.86 and 2 at 1.94 Å) [CuO₄ square]", "Cu2": "3 O (2 at 1.80 and 1 at 1.87 Å) [CuO₃, flat, with angles of 97 and 166°]", "Cu3 and Cu4": "5 O (4 at 1.92 to 1.96 and 1 at 2.34 to 2.42 Å) [CuO₅ square pyramid]", "O1 and O4": "2 Cu at 1.87 to 1.94 Å (179 to 180° apart) and 4 Ba at 2.86 to 2.89 Å", "O2, O3, O5, O6, O7 and O10": "2 Cu at 1.92 to 1.96 Å (165 to 169° apart), 2 Y at 2.37 to 2.42 Å and 2 Ba at 2.86 to 3.01 Å", "O8 and O9": "2 Cu (1 at 1.80 to 1.86 and 1 at 2.34 to 2.42 Å) (170 to 180° apart) and 4 Ba at 2.70 to 2.85 Å"}, "shortest_distances_of_other_pairs_Å": {"Y–Cu": 3.18, "Cu–Cu": 3.31, "Ba–Cu": 3.32, "Ba–Y": 3.64, "Ba–Ba": 3.75, "Y–Y": 3.82}, "lowest_mixture_of_other_formulas": [{"formula": "Ba2YCu4O8", "space_group": "Cmmm", "share_of_atoms": 0.588, "formation_energy_eV_per_atom": -1.899, "structure_is_from": "the Materials Project"}, {"formula": "Ba4YCu3O9", "space_group": "Pm-3n", "share_of_atoms": 0.2, "formation_energy_eV_per_atom": -2.271, "structure_is_from": "the Materials Project"}, {"formula": "Ba2YCu3O6", "space_group": "P4/mmm", "share_of_atoms": 0.141, "formation_energy_eV_per_atom": -2.131, "structure_is_from": "the Materials Project"}, {"formula": "BaY2CuO5", "space_group": "Pnma", "share_of_atoms": 0.071, "formation_energy_eV_per_atom": -2.987, "structure_is_from": "the Materials Project"}], "energy_above_that_mixture_meV_per_atom": 9}, "notes_on_the_results": {"notes": ["Through their 10 O, Ba1 and Ba2 each share faces with 4 Ba, 1 Y and 4 Cu, edges with 1 Ba and 4 Cu, and corners with 6 Ba and 4 Y. Through their 9 O, Ba3 and Ba4 each share faces with 4 Ba, 1 Y and 4 Cu, edges with 2 Cu, and corners with 6 Ba, 4 Y and 2 Cu. Through its 8 O, each Y shares faces with 2 Ba, edges with 4 Y and 8 Cu, and corners with 8 Ba. Through its 4 O, Cu1 shares edges with 8 Ba, and corners with 4 Cu (Cu–O–Cu 179 to 180°). Through its 3 O, Cu2 shares edges with 4 Ba, and corners with 4 Ba and 3 Cu (Cu–O–Cu 170 to 180°). Through their 5 O, Cu3 and Cu4 each share faces with 4 Ba, edges with 4 Y, and corners with 5 Cu (Cu–O–Cu 165 to 180°)."]}, "run_times": {"relaxation_and_ground_state": ["The learned potential PET-MAD, first guess at the structure, which DFT may not use (51 atoms): 14 s on 4 vCPUs (AMD EPYC).", "r²SCAN single point, 19 runs: from 13 s (51 atoms, 48 k-points, light settings) to 7.1 min (51 atoms, 48 k-points, spin-polarised, light settings) on 16 vCPUs, summing to 39 min.", "r²SCAN relaxation, 5 runs (spin-polarised): from 2.2 min (51 atoms, 72 k-points, 5 steps) to 9.1 min (102 atoms, 36 k-points, 7 steps) on 16 vCPUs, summing to 28 min.", "r²SCAN single point with band energies (102 atoms, 72 k-points, bands at 71 k-points, spin-polarised): 20 min on 16 vCPUs (Intel Xeon).", "Together these used 23 vCPU-hours."]}}